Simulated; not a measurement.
{"series": "dissociative adsorption, as the crystal changes (reaction: B₂H₆(g) → BH₃* + BH₃(g); face: (001)-2×1; cover of the other sites: H; strain: that of growth on Si; at the two atoms of one dimer (bare Si and bare Si))", "what_changes": "the crystal", "about": "These values are gathered from the members' own records, and the series may have further members that aren't given here. A pair of members is compared in the methods that have both. The methods disagree on it if two put it in opposite orders, each by more than any stated margin, and it's otherwise too close to tell if one is within that margin. Signs are counted likewise. A percentage is null where the mean size is within the margin. Agreement between methods doesn't show that they're right.", "quantities": [{"quantity": "the adsorption energy, in eV", "methods_and_checks": ["Plane-wave PAW DFT on slabs in the DFT code, with no zero-point terms. A learned potential proposed the structures, r²SCAN+rVV10 converged them, and any other method is a single point on those. This sort of step missed our check against measurements. Against 3 measured activation energies of hydrides' and HCl's sticking on Si(001) and Ge(001), with zero-point terms added and the lowest of our mechanisms for each, r²SCAN+rVV10 was off by 0.33 eV on average (98% of their mean size), and too low in each. On the same structures the error was 0.26 eV (77%) in HSE06-D3(BJ), 0.21 eV (62%) in rev-vdW-DF2, 0.19 eV (57%) in RPBE. An apparent activation energy of sticking is only a rough measure of the saddle's energy from the gas. RPBE has no dispersion term, so can put a state that dispersion binds, as it does a large adsorbed molecule, far too high. The methods' agreement is therefore also counted without it."], "members": [{"member": "Si", "note": "Its own record lists a doubt. Its largest rise ends at a product far above its lowest.", "r²SCAN+rVV10": -0.27, "HSE06-D3(BJ)": -0.38, "rev-vdW-DF2": -0.29, "RPBE": 0.21}, {"member": "Si₀.₂₅Ge₀.₇₅", "r²SCAN+rVV10": -0.29, "HSE06-D3(BJ)": -0.39, "rev-vdW-DF2": -0.27, "RPBE": 0.24}, {"member": "Si₀.₅Ge₀.₅", "r²SCAN+rVV10": -0.28, "HSE06-D3(BJ)": -0.36, "rev-vdW-DF2": -0.25, "RPBE": 0.13, "ωB97M-V": -0.34}, {"member": "Si₀.₇₅Ge₀.₂₅", "r²SCAN+rVV10": -0.27, "HSE06-D3(BJ)": -0.37, "rev-vdW-DF2": -0.29, "RPBE": 0.24, "ωB97M-V": -0.36}], "agreement": {"margin": 0.03, "all methods but RPBE": {"on_each_member's_sign": {"agree": 4, "disagree": 0}, "on_each_pair's_order": {"agree": 0, "disagree": 0, "too_close_to_tell": 6}}, "all methods": {"on_each_member's_sign": {"agree": 0, "disagree": 4}, "on_each_pair's_order": {"agree": 0, "disagree": 2, "too_close_to_tell": 4}}, "HSE06-D3(BJ) against r²SCAN+rVV10": {"on_each_member's_sign": {"agree": 4, "disagree": 0}, "on_each_pair's_order": {"agree": 0, "disagree": 0, "too_close_to_tell": 6}, "mean_difference": -0.0975, "mean_absolute_difference_as_percent_of_the_mean_size": 35.1, "mean_absolute_difference_in_changes_between_members_as_percent_of_their_mean_size": null}, "rev-vdW-DF2 against r²SCAN+rVV10": {"on_each_member's_sign": {"agree": 4, "disagree": 0}, "on_each_pair's_order": {"agree": 0, "disagree": 0, "too_close_to_tell": 6}, "mean_difference": 0.0025, "mean_absolute_difference_as_percent_of_the_mean_size": 8.1, "mean_absolute_difference_in_changes_between_members_as_percent_of_their_mean_size": null}, "ωB97M-V against r²SCAN+rVV10": {"on_each_member's_sign": {"agree": 2, "disagree": 0}, "on_each_pair's_order": {"agree": 0, "disagree": 0, "too_close_to_tell": 1}, "mean_difference": -0.075, "mean_absolute_difference_as_percent_of_the_mean_size": 27.3, "mean_absolute_difference_in_changes_between_members_as_percent_of_their_mean_size": null}, "RPBE against r²SCAN+rVV10": {"on_each_member's_sign": {"agree": 0, "disagree": 4}, "on_each_pair's_order": {"agree": 0, "disagree": 0, "too_close_to_tell": 6}, "mean_difference": 0.483, "mean_absolute_difference_as_percent_of_the_mean_size": 173.9, "mean_absolute_difference_in_changes_between_members_as_percent_of_their_mean_size": null}}}, {"quantity": "the reaction energy, in eV", "methods_and_checks": ["Plane-wave PAW DFT on slabs in the DFT code, with no zero-point terms. A learned potential proposed the structures, r²SCAN+rVV10 converged them, and any other method is a single point on those. This sort of step missed our check against measurements. Against 3 measured activation energies of hydrides' and HCl's sticking on Si(001) and Ge(001), with zero-point terms added and the lowest of our mechanisms for each, r²SCAN+rVV10 was off by 0.33 eV on average (98% of their mean size), and too low in each. On the same structures the error was 0.26 eV (77%) in HSE06-D3(BJ), 0.21 eV (62%) in rev-vdW-DF2, 0.19 eV (57%) in RPBE. An apparent activation energy of sticking is only a rough measure of the saddle's energy from the gas. RPBE has no dispersion term, so can put a state that dispersion binds, as it does a large adsorbed molecule, far too high. The methods' agreement is therefore also counted without it."], "members": [{"member": "Si", "note": "Its own record lists a doubt. Its largest rise ends at a product far above its lowest.", "r²SCAN+rVV10": -0.14, "HSE06-D3(BJ)": -0.09, "rev-vdW-DF2": -0.02, "RPBE": 0.18}, {"member": "Si₀.₂₅Ge₀.₇₅", "r²SCAN+rVV10": -0.07, "HSE06-D3(BJ)": -0.01, "rev-vdW-DF2": 0.12, "RPBE": 0.31}, {"member": "Si₀.₅Ge₀.₅", "r²SCAN+rVV10": -0.08, "HSE06-D3(BJ)": -0.02, "rev-vdW-DF2": 0.09, "RPBE": 0.29, "ωB97M-V": -0.2}, {"member": "Si₀.₇₅Ge₀.₂₅", "r²SCAN+rVV10": -0.12, "HSE06-D3(BJ)": -0.06, "rev-vdW-DF2": 0.02, "RPBE": 0.22, "ωB97M-V": -0.24}], "agreement": {"margin": 0.03, "all methods but RPBE": {"on_each_member's_sign": {"agree": 0, "disagree": 2, "too_close_to_tell": 2}, "on_each_pair's_order": {"agree": 4, "disagree": 0, "too_close_to_tell": 2}}, "all methods": {"on_each_member's_sign": {"agree": 0, "disagree": 4}, "on_each_pair's_order": {"agree": 4, "disagree": 0, "too_close_to_tell": 2}}, "HSE06-D3(BJ) against r²SCAN+rVV10": {"on_each_member's_sign": {"agree": 2, "disagree": 0, "too_close_to_tell": 2}, "on_each_pair's_order": {"agree": 4, "disagree": 0, "too_close_to_tell": 2}, "mean_difference": 0.0575, "mean_absolute_difference_as_percent_of_the_mean_size": 56.1, "mean_absolute_difference_in_changes_between_members_as_percent_of_their_mean_size": 12.0}, "rev-vdW-DF2 against r²SCAN+rVV10": {"on_each_member's_sign": {"agree": 0, "disagree": 2, "too_close_to_tell": 2}, "on_each_pair's_order": {"agree": 4, "disagree": 0, "too_close_to_tell": 2}, "mean_difference": 0.155, "mean_absolute_difference_as_percent_of_the_mean_size": 151.2, "mean_absolute_difference_in_changes_between_members_as_percent_of_their_mean_size": 96.0}, "ωB97M-V against r²SCAN+rVV10": {"on_each_member's_sign": {"agree": 2, "disagree": 0}, "on_each_pair's_order": {"agree": 1, "disagree": 0}, "mean_difference": -0.12, "mean_absolute_difference_as_percent_of_the_mean_size": 120.0, "mean_absolute_difference_in_changes_between_members_as_percent_of_their_mean_size": 0.0}, "RPBE against r²SCAN+rVV10": {"on_each_member's_sign": {"agree": 0, "disagree": 4}, "on_each_pair's_order": {"agree": 4, "disagree": 0, "too_close_to_tell": 2}, "mean_difference": 0.352, "mean_absolute_difference_as_percent_of_the_mean_size": 343.9, "mean_absolute_difference_in_changes_between_members_as_percent_of_their_mean_size": 84.0}}}]}